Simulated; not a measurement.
{"formula": "NaCr3V2Se8", "space_group": "C2/m", "property": "magnetic ground state among collinear orders", "method": {"name": "r²SCAN", "program": "dft", "known_error": "On insulators without a U in our tests, it told rightly whether a magnet has a net moment or is an antiferromagnet in 124 of 135, missed measured ordered moments by 0.4 μB on average, and gave an order to 9 of 22 that really have none. Its competing phases and elements may have used any of our builds. Put on one zero, their energies agreed within 0.13 meV per atom in nine of ten, but about one magnetic run in fifty ended in another state."}, "notes": ["The moments are spins alone, and a site's is that within a sphere whose radius is about 0.4 of its atom's shortest bond.", "A label such as Cr1 counts that element's sites, in the structure's order."], "caution": "Some of these results are doubtful; see the notes after them.", "structure": {"cell": {"a": 19.055, "b": 3.668, "c": 8.891, "beta": 107.88}, "sites": [["Na", "2a", 0, 0, 0], ["Cr", "2d", 0, 0.5, 0.5], ["Cr", "4i", 0.1564, 0, 0.4664], ["V", "4i", 0.2102, 0, 0.8542], ["Se", "4i", 0.0798, 0, 0.6476], ["Se", "4i", 0.262, 0, 0.3427], ["Se", "4i", 0.3388, 0, 0.0115], ["Se", "4i", 0.4231, 0, 0.6924]], "relaxed_in": "r²SCAN", "starting_structure": "a calculated one, made by putting other elements into a structure from the Materials Project or the Crystallography Open Database and relaxing it with the learned potential PET-OMat"}, "values": {"magnetic_order": "ferromagnetic", "kind_of_order_is_decided_in_this_method": true, "net_moment_μB_per_formula_unit": 13.0, "magnetisation_T": 0.51, "site_moments_μB": {"Cr1": 2.87, "Cr2": 2.95, "V": 1.85, "Se1": -0.12, "Se2": -0.09, "Se3": -0.13, "Se4": -0.12}, "list_of_orders": [{"order": "parallel spins", "energy_meV_per_magnetic_atom": 0}, {"order": "spins opposed in none of the V–V pairs at 3.16 Å, none of the Cr2–V pairs at 3.28 Å, none of the Cr1–Cr2 pairs at 3.59 Å, all of the Cr2–Cr2 pairs at 3.89 Å, none of the Cr1–V pairs at 4.65 Å and none of the Cr2–V pairs at 4.92 Å", "energy_meV_per_magnetic_atom": 9.9}, {"order": "spins opposed in none of the V–V pairs at 3.16 Å, all of the Cr2–V pairs at 3.28 Å, none of the Cr1–Cr2 pairs at 3.59 Å, all of the Cr2–Cr2 pairs at 3.89 Å, all of the Cr1–V pairs at 4.65 Å and all of the Cr2–V pairs at 4.92 Å", "energy_meV_per_magnetic_atom": 10.1}, {"order": "Cr opposed to V (spins opposed in none of the V–V pairs at 3.16 Å, all of the Cr2–V pairs at 3.28 Å, none of the Cr1–Cr2 pairs at 3.59 Å, none of the Cr2–Cr2 pairs at 3.89 Å, all of the Cr1–V pairs at 4.65 Å and all of the Cr2–V pairs at 4.92 Å)", "energy_meV_per_magnetic_atom": 14.9}, {"order": "spins opposed in all of the V–V pairs at 3.16 Å, none of the Cr2–V pairs at 3.28 Å, none of the Cr1–Cr2 pairs at 3.59 Å, none of the Cr2–Cr2 pairs at 3.89 Å, none of the Cr1–V pairs at 4.65 Å and none of the Cr2–V pairs at 4.92 Å", "energy_meV_per_magnetic_atom": 69}]}, "ground_state": {"method": "r²SCAN", "program": "dft", "energy_above_hull_meV_per_atom": 22}, "notes_on_the_results": {"notes": ["By their coarse meshes of k-points, the list's energies can be several meV off.", "This is the lowest state found from 28 collinear starts. The list's distances and energies, per Cr or V atom, are from rougher runs with fewer k-points, on the structure relaxed from parallel spins. With the two compared states relaxed and with the full k-points, the best other state (spins opposed in none of the V–V pairs at 3.16 Å, all of Cr2–V at 3.28 Å, none of Cr1–Cr2 at 3.59 Å, all of Cr2–Cr2 at 3.89 Å, all of Cr1–V at 4.65 Å and all of Cr2–V at 4.92 Å) lies 6.6 meV per Cr or V atom higher. The list leaves out further states, from +19.5 up.", "Without a U, the gap in r²SCAN of a compound with moments on an open d shell can be several times too narrow."]}}